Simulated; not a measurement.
{"formula": "C6H14Cr3N2O10", "space_group": "P-1", "property": "relaxed structure and formation energy", "method": {"name": "r²SCAN+U+rVV10 (U = 1 eV on Cr)", "program": "dft", "known_error": "On molecular and organic crystals with hydrogen in our tests, none with a Hubbard U, it put 14 formation energies 0.1 eV per atom below their measured enthalpies, and made volumes 5% too small, on average. Its competing phases and elements may have used any of our builds. Put on one zero, their energies agreed within 0.13 meV per atom in nine of ten, but about one magnetic run in fifty ended in another state."}, "notes": ["The hull is built from a list of measured and predicted phases of these elements, in the same method. Most of those were relaxed by a learned potential and then loosely by DFT, which in a few left the potential's cell as it was.", "The energies of the metals with a U, and of O₂, F₂ and Cl₂, each have a shift that is fitted to measured formation enthalpies.", "The formation energy leaves out zero-point energy, which matters with so much hydrogen, and in our tests those of compounds rich in N–H bonds lay 0.06 to 0.19 eV per atom below their measured enthalpies.", "An organic compound can lie far above the hull and still keep, since its bonds change only over high barriers.", "The groups are judged by their atoms' distances, and leave out bonds to metals.", "A label such as N1 counts that element's sites, in the structure's order.", "The formation energy is relative to N₂ molecules, H₂ molecules, Cr's fitted energy, graphite and O₂'s fitted energy.", "Our list of phases has no other structure of this formula, so none was compared.", "In our tests on oxides, the gap in r²SCAN with a U missed measured ones by 0.5 eV on average, and was about as often too wide as too narrow."], "structure": {"cell": {"a": 7.318, "b": 9.456, "c": 10.036, "alpha": 87.76, "beta": 68.24, "gamma": 82.69}, "sites": [["N", "2i", 0.0526, 0.2787, 0.1515], ["N", "2i", 0.1618, 0.1159, 0.316], ["H", "2i", 0.0516, 0.0842, 0.0584], ["H", "2i", -0.0169, 0.2445, 0.4956], ["H", "2i", -0.0023, 0.6543, 0.9161], ["H", "2i", 0.0067, 0.456, 0.2881], ["H", "2i", 0.0431, 0.9437, 0.2622], ["H", "2i", 0.133, 0.9285, 0.6158], ["H", "2i", 0.1795, 0.6587, 0.6565], ["H", "2i", 0.1851, 0.8379, 0.8243], ["H", "2i", 0.2107, 0.3056, 0.391], ["H", "2i", 0.2143, 0.0461, 0.3791], ["H", "2i", 0.3216, 0.2219, 0.98], ["H", "2i", 0.3308, 0.3499, 0.1016], ["H", "2i", 0.3691, 0.0266, 0.1236], ["H", "2i", 0.4586, 0.1506, 0.2063], ["Cr", "2i", 0.206, 0.6811, 0.1221], ["Cr", "2i", 0.4197, 0.1769, 0.6498], ["Cr", "2i", 0.4726, 0.5256, 0.2937], ["C", "2i", 0.0205, 0.6552, 0.7018], ["C", "2i", -0.0005, 0.0567, 0.2867], ["C", "2i", 0.0296, 0.8607, 0.8394], ["C", "2i", 0.0849, 0.2589, 0.3865], ["C", "2i", 0.2741, 0.2512, 0.0927], ["C", "2i", 0.3346, 0.1291, 0.1786], ["O", "2i", 0.039, 0.7137, 0.2766], ["O", "2i", 0.1254, 0.5902, 0.027], ["O", "2i", 0.2778, 0.8266, 0.0454], ["O", "2i", 0.2757, 0.5368, 0.4307], ["O", "2i", 0.2929, 0.0955, 0.7899], ["O", "2i", 0.3461, 0.8648, 0.3843], ["O", "2i", 0.3651, 0.3675, 0.6892], ["O", "2i", 0.3666, 0.1421, 0.5152], ["O", "2i", 0.4127, 0.5741, 0.1462], ["O", "2i", 0.4298, 0.6353, 0.7278]], "relaxed_in": "r²SCAN+U+rVV10 (U = 1 eV on Cr)", "before_relaxation": {"source": "a measured one from the Crystallography Open Database", "space_group": "P-1", "cell": {"a": 7.489, "b": 9.765, "c": 10.143, "alpha": 87.66, "beta": 69.5, "gamma": 82.77}, "sites": [["N", "2i", 0.0373, 0.2812, 0.1585], ["N", "2i", 0.1741, 0.1367, 0.314], ["H", "2i", 0.0034, 0.0952, 0.0954], ["H", "2i", 0.0071, 0.2639, 0.4761], ["H", "2i", 0.012, 0.669, 0.895], ["H", "2i", 0.0266, 0.4465, 0.2774], ["H", "2i", 0.062, 0.9729, 0.2655], ["H", "2i", 0.0916, 0.9306, 0.6176], ["H", "2i", 0.1479, 0.6388, 0.655], ["H", "2i", 0.1823, 0.8355, 0.7877], ["H", "2i", 0.1974, 0.3238, 0.3841], ["H", "2i", 0.229, 0.084, 0.359], ["H", "2i", 0.2839, 0.2224, 0.9937], ["H", "2i", 0.3064, 0.3421, 0.0839], ["H", "2i", 0.3691, 0.0624, 0.1265], ["H", "2i", 0.4406, 0.1808, 0.1889], ["Cr", "2i", 0.197, 0.6934, 0.128], ["Cr", "2i", 0.4279, 0.1649, 0.6473], ["Cr", "2i", 0.4792, 0.5436, 0.2844], ["C", "2i", 0.0106, 0.6461, 0.7056], ["C", "2i", 0.0166, 0.0682, 0.2948], ["C", "2i", 0.0434, 0.8518, 0.8178], ["C", "2i", 0.0944, 0.2746, 0.3806], ["C", "2i", 0.2511, 0.2565, 0.0888], ["C", "2i", 0.3298, 0.1506, 0.1751], ["O", "2i", 0.0493, 0.729, 0.2829], ["O", "2i", 0.1015, 0.6062, 0.0434], ["O", "2i", 0.2655, 0.8323, 0.0469], ["O", "2i", 0.2972, 0.5469, 0.4238], ["O", "2i", 0.306, 0.0766, 0.7766], ["O", "2i", 0.3454, 0.879, 0.3869], ["O", "2i", 0.3676, 0.3461, 0.705], ["O", "2i", 0.3695, 0.1478, 0.5133], ["O", "2i", 0.4037, 0.5848, 0.1444], ["O", "2i", 0.4135, 0.6099, 0.7405]]}}, "values": {"formation_energy_eV_per_atom": -0.692, "energy_above_hull_meV_per_atom": 403, "band_gap_eV": 2.46, "gap_is_direct": false, "least_direct_gap_eV": 2.48, "density_g_per_cm3": 2.23, "volume_Å3_per_atom": 9.14, "magnetic_order": "none", "covalent_groups_of_non_metals_per_formula_unit": {"C6H14N2": 1}, "dimensions_of_bonding": 0, "is_polar": false, "nearest_neighbours_Å": {"N–H": 1.03, "H–C": 1.09, "Cr–O": 1.58}, "neighbours": {"N1 and N2": "1 H at 1.03 to 1.04 Å and 3 C at 1.49 to 1.50 Å", "H1, H2, H4, H5, H6, H7, H8, H9, H11, H12, H13 and H14": "1 C at 1.09 Å", "H3": "1 N at 1.04 Å, facing 1 O at 1.75 Å (N–H···O 161°)", "H10": "1 N at 1.03 Å, facing 1 O at 1.87 Å (N–H···O 144°)", "Cr1 and Cr3": "4 O at 1.58 to 1.80 Å [CrO₄ tetrahedron, uneven bonds]", "Cr2": "4 O (3 at 1.59 to 1.62 and 1 at 1.82 Å) [CrO₄ tetrahedron, uneven bonds]", "C1, C2, C3, C4, C5 and C6": "2 H at 1.09 Å (108 to 110° apart), 1 N at 1.49 to 1.50 Å and 1 C at 1.53 Å (N–C–C 107 to 108°)", "O1, O2, O3, O4, O5, O6, O8 and O10": "1 Cr at 1.58 to 1.62 Å", "O7 and O9": "2 Cr at 1.71 to 1.82 Å (126 to 134° apart)"}, "shortest_distances_of_other_pairs_Å": {"Cr–Cr": 3.14}, "lowest_mixture_of_other_formulas": [{"formula": "Cr(OH)3", "space_group": "R-3", "share_of_atoms": 0.5, "formation_energy_eV_per_atom": -1.58, "structure_is_by_analogy": true}, {"formula": "NH4CH2O2N", "space_group": "Ibam", "share_of_atoms": 0.236, "formation_energy_eV_per_atom": -0.74, "structure_is_from": "the Materials Project"}, {"formula": "C", "share_of_atoms": 0.15}, {"formula": "NH3", "space_group": "P2_13", "share_of_atoms": 0.057, "formation_energy_eV_per_atom": -0.365, "structure_is_from": "the Materials Project"}, {"formula": "CrO(OH)", "space_group": "Pmn2_1", "share_of_atoms": 0.057, "formation_energy_eV_per_atom": -1.933, "structure_is_from": "the Materials Project"}], "energy_above_that_mixture_meV_per_atom": 403}, "measured": ["Measured at an unlisted temperature: a = 7.489 Å, b = 9.765 Å, c = 10.143 Å, α = 87.66°, β = 69.50° and γ = 82.77° (Ding et al., Acta Crystallographica C, 2004; COD 2014032). The relaxed volume is 7.2% smaller. In the measured cell, the relaxed fractional coordinates put every atom but H within 0.30 Å of its measured place, and every H within 0.43 Å. A measured place of H is often rough, above all where it was found with X-rays, which hardly see H and put it too near the atom that it is bonded to.", "Measured: volume 9.85 Å³/atom (273 K, diffraction)."], "notes_on_the_results": {"notes": ["DFT reaches this structure both by itself and after a learned potential has taken the relaxation's first steps. No distortion of lower symmetry was looked for, except any that an order of spins or orbitals brings, so the crystal may be unstable against one.", "Its volume ends 7% smaller than in the measured structure from which it began. The calculation leaves out thermal and zero-point expansion.", "Through their 4 O, Cr1 and Cr2 each share a corner with 1 Cr (Cr–O–Cr 126 to 134°). Through its 4 O, Cr3 shares corners with 2 Cr (Cr–O–Cr 126 to 134°). That count leaves out N and C.", "The strongest bonds, judged by their lengths, form separate C₆H₁₄N₂ and Cr₃O₁₀ groups, and the shortest contact between those is H–O at 1.75 Å. Between atoms other than H it is N–O at 2.75 Å.", "The relaxed crystal is itself among the listed phases, and the Materials Project or the COD lists a sample in its space group.", "No moments survive from a start with parallel spins.", "Occupations of the d shells' natural orbitals, out of 1 for each spin, with U = 1 eV on Cr: Cr1, 0.46 × 2, 0.43 × 2, 0.41 in both spins; Cr2, 0.46 × 2, 0.43 × 2, 0.40 in both spins; Cr3, 0.46, 0.45, 0.44, 0.41 × 2 in both spins.", "The band gap is indirect, from the zone-boundary point k = (0.5, 0, 0.5) to the zone-boundary point k = (0.5, 0.5, 0). The least direct gap lies at the zone-boundary point k = (0, 0.5, 0). Here k is in the reciprocal axes of the conventional cell."]}, "run_times": {"relaxation_and_ground_state": ["The learned potential PET-OMat, first guess at the structure, which DFT may not use (70 atoms): 53 s on 4 vCPUs (AMD EPYC).", "r²SCAN+U+rVV10 single point, 2 runs (70 atoms, 18 k-points, spin-polarised): 44 to 52 s each on 16 vCPUs (Intel Xeon).", "r²SCAN+U+rVV10 relaxation, 5 runs (70 atoms): from 15 s (18 k-points, 2 steps) to 2.6 min (18 k-points, 12 steps) on 16 vCPUs (Intel Xeon), summing to 5.7 min.", "r²SCAN+U+rVV10 single point with band energies, 2 runs (70 atoms, 75 k-points): 56 s (bands at 68 k-points) and 57 s (bands at 78 k-points) on 16 vCPUs (Intel Xeon).", "Together these used 2.5 vCPU-hours."]}}